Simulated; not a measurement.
{"material": "amorphous Ga₂Sr₂O₅ on Si", "family": "amorphous insulators on silicon, germanium and other cubic channels", "design": {"channel": "Si", "host": "Ga", "guest": "Sr", "share": 0.5, "nitrogen": 0}, "what": "one cell of amorphous Ga₂Sr₂O₅", "formula": "Ga24Sr24O60", "method": "Quenched from the melt with the learned potential PET-MAD, which also gave the vibrations, and relaxed with its cell in r²SCAN (our DFT code). The gap with vibrations is from one snapshot, so its difference from the gap at rest is noisy. A gap is at Γ. It passes over one filled level for every 20 anions, and up to as many empty ones that are spread over fewer than ten atoms. The optical permittivity is from r²SCAN in VASP.", "check_against_measurements": {"summary": "This method failed its check, against internal photoemission from one group on 12 channels and photoemission from seven groups on silicon. Between channels, a change in the insulator's conduction edge over the channel's valence edge was 0.68 eV off (root mean square), where 0.5 was allowed and predicting no change gives 0.70. A change of insulator was 0.69 eV off for electrons, against 0.64, and 0.87 for holes, against 0.92. Without silica, both were about twice as far off as predicting no change. Against internal photoemission, the conduction edges of insulators other than silica lay 0.5 eV too low on silicon, on average, and 0.5 eV too high on germanium. Barriers for holes were 0.7 eV too high on average, and Al₂O₃'s and HfO₂'s on silicon 0.9 to 2.3 eV too high. Nine of the alloy channels weren't compared, SiGe among them. The channel's gap, which the barrier for electrons subtracts, is unchecked, as are the density, the permittivity and the bonds.", "properties": {}}, "caveats": ["By our own rule, a cell is partly crystallised if its cations' strongest Bragg peak is over half a perfect crystal's. Glassy ones have 0.15 to 0.4 of it, and some lie between.", "The hybrid's gaps of these glasses can miss those of real films by about 2 eV either way. Silica's is 9.9 eV against a measured 8.9 (Afanas'ev and Stesmans, 2000)."], "quench_ps": 13.8, "partly_crystallised": false, "density_g_cm3": 4.579, "optical_permittivity_zz": 3.187, "gap_ev": {"r2scan": 3.109, "hse06": 4.133, "dielectric_dependent_pbe0": 5.445, "dielectric_dependent_pbe0_with_vibrations": 5.033}, "cations": {"Ga": {"anions_around": 4.0, "median_bond_angstrom": 1.849}, "Sr": {"anions_around": 6.292, "median_bond_angstrom": 2.585}}, "largest_force_left_ev_angstrom": 0.04, "structure_from_learned_potential": {"lattice_angstrom": [[11.971, 0.0, 0.0], [0.0, 11.971, 0.0], [0.0, 0.0, 11.971]], "sites_fractional": [["Sr", 0.9844, 0.6083, 0.6087], ["Ga", 0.607, 0.8038, 0.3731], ["Sr", 0.2036, 0.0105, 0.1888], ["O", 0.4212, 0.0875, 0.4507], ["Ga", 0.1009, 0.865, 0.5777], ["O", 0.0051, 0.0256, 0.8321], ["Ga", 0.4453, 0.6148, 0.271], ["Sr", 0.6084, 0.4922, 0.449], ["O", 0.5736, 0.9344, 0.2991], ["O", 0.1903, 0.21, 0.2044], ["O", 0.1476, 0.3754, 0.9854], ["Sr", 0.089, 0.8421, 0.8555], ["O", 0.7129, 0.0311, 0.713], ["O", 0.3914, 0.5278, 0.0742], ["O", 0.1434, 0.2933, 0.5303], ["O", 0.4385, 0.4981, 0.5968], ["Sr", 0.3019, 0.6076, 0.698], ["Sr", 0.8252, 0.8787, 0.6312], ["Ga", 0.3382, 0.2401, 0.2216], ["Sr", 0.2329, 0.4562, 0.4309], ["Ga", 0.4964, 0.4274, 0.1235], ["Ga", 0.9477, 0.8069, 0.1029], ["O", 0.8872, 0.4899, 0.0387], ["O", 0.5476, 0.4963, 0.2514], ["Sr", 0.957, 0.981, 0.3815], ["O", 0.2935, 0.6193, 0.2971], ["O", 0.448, 0.902, 0.0481], ["Ga", 0.1372, 0.4679, 0.8624], ["Ga", 0.9883, 0.2741, 0.5351], ["O", 0.3089, 0.8173, 0.847], ["O", 0.494, 0.7221, 0.1733], ["O", 0.9384, 0.1755, 0.4334], ["O", 0.1413, 0.8833, 0.4295], ["O", 0.8117, 0.6075, 0.8174], ["O", 0.6532, 0.8008, 0.7607], ["Sr", 0.8405, 0.3918, 0.7419], ["O", 0.177, 0.1549, 0.7251], ["Ga", 0.9204, 0.587, 0.9273], ["O", 0.0191, 0.789, 0.6817], ["Ga", 0.9078, 0.0346, 0.1304], ["Sr", 0.3565, 0.394, 0.9224], ["O", 0.0209, 0.9304, 0.1799], ["O", 0.1742, 0.6332, 0.534], ["Sr", 0.7988, 0.3152, 0.0758], ["O", 0.2562, 0.799, 0.0895], ["Sr", 0.2327, 0.0797, 0.5263], ["Ga", 0.5555, 0.5096, 0.6925], ["O", 0.9198, 0.7772, 0.4595], ["O", 0.6194, 0.4117, 0.028], ["O", 0.2488, 0.0329, 0.988], ["O", 0.4073, 0.101, 0.2055], ["Ga", 0.6782, 0.6698, 0.853], ["Sr", 0.7319, 0.5834, 0.1506], ["O", 0.2478, 0.9032, 0.6307], ["O", 0.4166, 0.2981, 0.1019], ["O", 0.6358, 0.3854, 0.7343], ["O", 0.8032, 0.5656, 0.3747], ["O", 0.653, 0.6059, 0.6161], ["O", 0.6362, 0.0049, 0.9423], ["O", 0.2304, 0.4063, 0.7502], ["Sr", 0.8175, 0.0801, 0.8848], ["Ga", 0.0309, 0.0997, 0.7022], ["Sr", 0.455, 0.6871, 0.972], ["O", 0.5413, 0.5878, 0.8249], ["Ga", 0.4493, 0.0141, 0.3227], ["Ga", 0.4422, 0.2445, 0.4624], ["Ga", 0.9098, 0.4531, 0.3692], ["O", 0.7593, 0.272, 0.8873], ["O", 0.0548, 0.4855, 0.3218], ["O", 0.6594, 0.8315, 0.5159], ["O", 0.9501, 0.2293, 0.6817], ["O", 0.5901, 0.2752, 0.4789], ["O", 0.9995, 0.7129, 0.9871], ["Ga", 0.6144, 0.9519, 0.8011], ["Sr", 0.1185, 0.1701, 0.934], ["Ga", 0.3111, 0.8979, 0.9757], ["Sr", 0.2013, 0.5976, 0.089], ["O", 0.9326, 0.7063, 0.2174], ["O", 0.4692, 0.9926, 0.7598], ["O", 0.8115, 0.0556, 0.2439], ["Sr", 0.3277, 0.77, 0.4648], ["O", 0.438, 0.7665, 0.6417], ["O", 0.3656, 0.2407, 0.6002], ["O", 0.0048, 0.517, 0.8089], ["O", 0.342, 0.8979, 0.3015], ["O", 0.495, 0.2559, 0.867], ["Ga", 0.6214, 0.3385, 0.8856], ["Ga", 0.23, 0.2854, 0.6598], ["Ga", 0.841, 0.7123, 0.3477], ["Sr", 0.6595, 0.884, 0.1085], ["O", 0.8564, 0.9153, 0.0381], ["O", 0.6642, 0.7058, 0.9992], ["O", 0.0198, 0.0024, 0.5834], ["O", 0.3664, 0.318, 0.3516], ["O", 0.9484, 0.1641, 0.058], ["O", 0.238, 0.5815, 0.8928], ["Ga", 0.5893, 0.7449, 0.6215], ["Ga", 0.3711, 0.884, 0.7203], ["O", 0.8424, 0.3566, 0.269], ["O", 0.7173, 0.7608, 0.2748], ["Ga", 0.3884, 0.8285, 0.175], ["Sr", 0.0982, 0.6984, 0.3447], ["Sr", 0.7557, 0.2016, 0.3683], ["Sr", 0.4674, 0.1076, 0.0024], ["Sr", 0.0444, 0.3371, 0.1723], ["Sr", 0.5531, 0.1836, 0.6804], ["O", 0.9177, 0.4146, 0.5246], ["O", 0.5081, 0.6855, 0.4005]]}, "structure_after_r2scan": {"lattice_angstrom": [[11.91, -0.179, -0.128], [-0.179, 12.049, -0.41], [-0.128, -0.41, 11.988]], "sites_fractional": [["Sr", 0.9861, 0.6154, 0.6153], ["Ga", 0.6123, 0.8095, 0.3755], ["Sr", 0.2152, 0.9922, 0.1882], ["O", 0.4253, 0.0904, 0.4571], ["Ga", 0.1027, 0.8686, 0.5848], ["O", 0.0005, 0.0526, 0.8354], ["Ga", 0.4434, 0.614, 0.274], ["Sr", 0.6141, 0.4844, 0.4364], ["O", 0.5852, 0.9412, 0.3107], ["O", 0.1972, 0.19, 0.1817], ["O", 0.1463, 0.3763, 0.9593], ["Sr", 0.0723, 0.8738, 0.872], ["O", 0.7115, 0.0365, 0.7208], ["O", 0.3888, 0.5109, 0.0609], ["O", 0.1381, 0.2892, 0.515], ["O", 0.4312, 0.4942, 0.58], ["Sr", 0.3077, 0.6186, 0.704], ["Sr", 0.8297, 0.8823, 0.6414], ["Ga", 0.3438, 0.2313, 0.217], ["Sr", 0.2486, 0.4624, 0.4459], ["Ga", 0.4912, 0.4187, 0.1164], ["Ga", 0.9562, 0.809, 0.1075], ["O", 0.8652, 0.5301, 0.0301], ["O", 0.5361, 0.493, 0.25], ["Sr", 0.9525, 0.9606, 0.3824], ["O", 0.2917, 0.6115, 0.2986], ["O", 0.4487, 0.899, 0.0533], ["Ga", 0.135, 0.4732, 0.848], ["Ga", 0.9818, 0.2734, 0.5314], ["O", 0.3181, 0.8038, 0.8407], ["O", 0.4958, 0.7113, 0.1728], ["O", 0.9428, 0.1691, 0.4177], ["O", 0.1404, 0.8758, 0.4354], ["O", 0.812, 0.6302, 0.8067], ["O", 0.6548, 0.8073, 0.7571], ["Sr", 0.8337, 0.398, 0.7339], ["O", 0.1792, 0.17, 0.7219], ["Ga", 0.9178, 0.6077, 0.9191], ["O", 0.023, 0.8004, 0.6899], ["Ga", 0.9087, 0.0324, 0.1308], ["Sr", 0.3494, 0.3799, 0.9024], ["O", 0.0248, 0.9421, 0.1859], ["O", 0.1776, 0.64, 0.54], ["Sr", 0.8326, 0.349, 0.0727], ["O", 0.2641, 0.783, 0.09], ["Sr", 0.2365, 0.0738, 0.5314], ["Ga", 0.5495, 0.5065, 0.6801], ["O", 0.9191, 0.7655, 0.4701], ["O", 0.6214, 0.415, 0.0318], ["O", 0.2285, 0.0008, 0.982], ["O", 0.42, 0.0981, 0.2095], ["Ga", 0.6737, 0.6813, 0.8442], ["Sr", 0.704, 0.5984, 0.1347], ["O", 0.253, 0.9106, 0.6356], ["O", 0.4122, 0.2858, 0.0946], ["O", 0.6252, 0.3896, 0.7369], ["O", 0.7992, 0.5611, 0.3581], ["O", 0.648, 0.6031, 0.6074], ["O", 0.644, 0.0107, 0.9514], ["O", 0.2218, 0.4245, 0.7258], ["Sr", 0.8165, 0.1009, 0.8923], ["Ga", 0.0316, 0.1143, 0.7055], ["Sr", 0.445, 0.6726, 0.9685], ["O", 0.5337, 0.5987, 0.8081], ["Ga", 0.4575, 0.0158, 0.3268], ["Ga", 0.4407, 0.2495, 0.4654], ["Ga", 0.8999, 0.4495, 0.3709], ["O", 0.7672, 0.2898, 0.8863], ["O", 0.0496, 0.4717, 0.3364], ["O", 0.6658, 0.8337, 0.5206], ["O", 0.946, 0.2345, 0.6731], ["O", 0.5914, 0.2782, 0.4746], ["O", 0.0125, 0.7219, 0.9889], ["Ga", 0.618, 0.9551, 0.8067], ["Sr", 0.123, 0.1761, 0.9714], ["Ga", 0.3105, 0.8776, 0.977], ["Sr", 0.1981, 0.5761, 0.0861], ["O", 0.9422, 0.7238, 0.2272], ["O", 0.4703, 0.996, 0.7756], ["O", 0.8054, 0.034, 0.2383], ["Sr", 0.3276, 0.7756, 0.465], ["O", 0.441, 0.7725, 0.6354], ["O", 0.3638, 0.2478, 0.6007], ["O", 0.9996, 0.5244, 0.8064], ["O", 0.3521, 0.8946, 0.3034], ["O", 0.5019, 0.2484, 0.8666], ["Ga", 0.6245, 0.3422, 0.8869], ["Ga", 0.2242, 0.2924, 0.648], ["Ga", 0.8414, 0.7078, 0.3467], ["Sr", 0.6677, 0.8945, 0.1115], ["O", 0.87, 0.9092, 0.0293], ["O", 0.6539, 0.7167, 0.991], ["O", 0.0219, 0.0055, 0.5869], ["O", 0.3598, 0.3105, 0.3533], ["O", 0.9456, 0.1676, 0.0774], ["O", 0.2456, 0.5792, 0.8929], ["Ga", 0.5903, 0.7433, 0.6139], ["Ga", 0.3739, 0.8833, 0.7255], ["O", 0.8373, 0.3369, 0.2756], ["O", 0.7212, 0.7645, 0.2772], ["Ga", 0.3975, 0.8215, 0.1751], ["Sr", 0.0975, 0.6794, 0.3531], ["Sr", 0.7443, 0.1843, 0.3597], ["Sr", 0.4678, 0.1002, 0.9932], ["Sr", 0.037, 0.2651, 0.2697], ["Sr", 0.5507, 0.1744, 0.6775], ["O", 0.9053, 0.4093, 0.5233], ["O", 0.5103, 0.6931, 0.4012]]}, "run_times": ["r²SCAN and HSE06 on the channel's crystal in our DFT code (8 atoms): 26 s on 16 vCPUs (Intel Xeon).", "melt, quench and vibrations of the glass with PET-MAD, 6 runs (108 atoms): 1,003 to 1,596 s each on 4 vCPUs (AMD EPYC, Intel Xeon).", "r²SCAN relaxation of the glass in our DFT code, 6 runs (108 atoms): 214 to 1,415 s each on 16 vCPUs (Intel Xeon).", "levels of the glass in our DFT code, once with HSE06 and twice with dielectric-dependent PBE0, 6 runs (108 atoms): 373 to 773 s each on 16 vCPUs (AMD EPYC, Intel Xeon).", "melt and quench of the insulator on the channel with PET-MAD, 10 runs (230 atoms): 695 to 1,423 s each on 16 vCPUs (AMD EPYC, Intel Xeon).", "r²SCAN relaxation of the stack in our DFT code, 10 runs (230 atoms): 183 to 708 s each on 16 vCPUs (AMD EPYC, Intel Xeon)."]}